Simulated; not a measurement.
{"formula": "CaFePdGe2", "space_group": "I-4m2", "property": "altermagnetism and spin splitting", "method": {"name": "r²SCAN", "program": "dft", "known_error": "Its classing of a given order agreed with a second analysis for all 137 antiferromagnets in our tests, so it is as sure as the calculated order and structure."}, "notes": ["The remaining notes are on the crystal's structure and ground state.", "r²SCAN puts the magnetic metals Cr, Fe and Co too low in energy beside many of their compounds, so one that has been made can seem unstable, most of all where that element is among its competing phases.", "r²SCAN can give a metal moments that are too large, or that the real one lacks, and can choose the wrong order."], "values": {"is_altermagnet": false, "largest_spin_moment_within_a_sphere_μB": 2.85}, "structure": {"cell": {"a": 4.167, "c": 10.471}, "sites": [["Ca", "2a", 0, 0, 0], ["Fe", "2c", 0, 0.5, 0.25], ["Pd", "2d", 0, 0.5, 0.75], ["Ge", "4e", 0, 0, 0.378]], "relaxed_in": "r²SCAN", "starting_structure": "a calculated one from the Alexandria database"}, "ground_state": {"method": "r²SCAN", "program": "dft", "energy_above_hull_meV_per_atom": 61, "magnetic_order": "antiferromagnetic"}, "notes_on_the_results": {"notes": ["In the calculated order, spins are parallel out to 5.89 Å, and opposed in all of the Fe–Fe pairs at 6.01 Å and in none at 8.33 Å. The real crystal's pattern can be another.", "It isn't an altermagnet, since a translation takes one spin's atoms to the other's, which makes the two spins' bands the same at every k-point. None of the orders that were searched is one."]}}